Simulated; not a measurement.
{"formula": "YFeO3", "space_group": "P6_3cm", "property": "electric field gradients and quadrupole couplings", "method": {"name": "r²SCAN+U (U = 2.5 eV on Fe)", "program": "dft", "known_error": "In our tests on 74 crystals, none a known magnet or with a U, 83 quadrupole couplings lay typically 10% from the measured ones, but small ones can be far off, and in four salts with nearly degenerate d orbitals Fe's Mössbauer splittings were mostly 1.6 to 3 times too large."}, "notes": ["The gradients are for atoms at rest. Vzz is the tensor's principal value of largest size. A coupling is the size of eQVzz/h, for the isotope's tabulated quadrupole moment Q (Stone, IAEA, INDC(NDS)-0833, 2021). A site's number counts its element's sites in the structure's order.", "The gradients are those of the magnetic state, whose order, uneven filling of the orbitals or slight distortion can give a site a gradient or an asymmetry that the structure's symmetry forbids. Where it makes a site's atoms differ, the largest is given. An NQR line leaves out the hyperfine field of that order, which would split it.", "The remaining notes are on the crystal's structure and ground state.", "In our tests on oxides, the gap in r²SCAN with a U missed measured ones by 0.5 eV on average, and was about as often too wide as too narrow.", "r²SCAN+U can choose the wrong magnetic order, or give one to a crystal that really has none."], "caution": "The crystal's structure or ground state is in some doubt; see the notes after the results.", "values": {"sites": {"Y1": {"Vzz_1e21_V_per_m2": 2.0, "asymmetry": 0.05}, "Y2": {"Vzz_1e21_V_per_m2": 7.4, "asymmetry": 0.01}, "Fe": {"Vzz_1e21_V_per_m2": -11.6, "asymmetry": 0.18}, "O1": {"Vzz_1e21_V_per_m2": -7.31, "asymmetry": 0.16, "Vzz_axis": "along c", "isotope": "17O", "quadrupole_coupling_size_MHz": 4.53, "highest_NQR_line_MHz": 1.35}, "O2": {"Vzz_1e21_V_per_m2": -7.17, "asymmetry": 0.16, "Vzz_axis": "along c", "isotope": "17O", "quadrupole_coupling_size_MHz": 4.44, "highest_NQR_line_MHz": 1.32}, "O3": {"Vzz_1e21_V_per_m2": 2.38, "asymmetry": 0.35, "Vzz_axis": "towards a neighbouring Fe", "isotope": "17O", "quadrupole_coupling_size_MHz": 1.47, "highest_NQR_line_MHz": 0.432}, "O4": {"Vzz_1e21_V_per_m2": 2.32, "asymmetry": 0.22, "Vzz_axis": "along c (towards a neighbouring Fe)", "isotope": "17O", "quadrupole_coupling_size_MHz": 1.43, "highest_NQR_line_MHz": 0.426}}}, "structure": {"cell": {"a": 6.075, "c": 11.754}, "sites": [["Y", "2a", 0, 0, 0], ["Y", "4b", "1/3", "2/3", 0.0425], ["Fe", "6c", 0.3341, 0, 0.2753], ["O", "2a", 0, 0, 0.2974], ["O", "4b", "1/3", "2/3", 0.2571], ["O", "6c", 0.3065, 0, 0.1114], ["O", "6c", 0.3597, 0, 0.4381]], "relaxed_in": "r²SCAN+U (U = 2.5 eV on Fe)", "starting_structure": "a calculated one from the Materials Project"}, "ground_state": {"method": "r²SCAN+U", "program": "dft", "energy_above_hull_meV_per_atom": 25, "magnetic_order": "antiferromagnetic", "kind_of_order_is_decided_in_this_method": false}, "notes_on_the_results": {"notes": ["By Löwdin's projections, O1's p orbital along the axis of Vzz holds 1.79 electrons, and the two across it 1.69 each on average; O2's p orbital along the axis of Vzz holds 1.80 electrons, and the two across it 1.69 each on average; O3's p orbital along the axis of Vzz holds 1.67 electrons, and the two across it 1.71 each on average. These counts move charge from anions to cations, so they compare only between sites with like neighbours, and to about 0.03 electron. In our tests an imbalance of under 0.2 electron followed the gradient poorly.", "The remaining notes are on the crystal's structure and ground state.", "The crystal lies 25 meV per atom above another structure of this formula, a measured one (COD 2101386) in space group Pnma.", "The magnetic order is undecided, since the lowest states are too close to rank with confidence.", "In rougher runs, whose k-points may differ, another magnetic order lies only 0.2 meV per Fe above the one that is given, and has a gap in r²SCAN+U that is about 0.4 eV narrower.", "A non-collinear magnetic order, of which none was calculated, is likely to be lower.", "In its magnetic order, a distortion shifts atoms by up to 0.03 Å, which is averaged out in the structure that is given."]}, "run_times": {"this_property": ["r²SCAN+U single point with electric field gradients (60 atoms, 54 k-points, spin-polarised): 4.6 min on 16 vCPUs (Intel Xeon).", "r²SCAN+U single point (60 atoms, 54 k-points, spin-polarised): 2.6 min on 16 vCPUs (AMD EPYC).", "Together these used 1.9 vCPU-hours."]}}